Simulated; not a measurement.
{"material": "amorphous Si₄₈B₁₈Zn₁₈K₁₆ oxide", "nominal_atomic_percent": {"B": 7.23, "K": 6.43, "O": 59.84, "Si": 19.28, "Zn": 7.23}, "how_its_cells_were_made": "The learned potential PET-MAD-S 1.6 cooled 6 melts of about 100 atoms (starting temperature 4100 to 4400 K) at 110 to 120 K/ps, with its pressure corrected to DFT's, to 45% of their starting temperature, and then to 300 K in a few ps. VASP, in r²SCAN+rVV10 without spin, then relaxed each glass's atoms and volume at 0 K. Springs kept the hot anions from pairing. So fast a quench leaves more disorder than a real glass has, and the composition may really crystallise or unmix.", "cell": "Number 5 of 6. One cell's values scatter about the glass's.", "atoms_in_the_cell": {"B": 7, "K": 7, "O": 59, "Si": 19, "Zn": 7}, "structure": {"method": "A learned potential's quench, last relaxed in r²SCAN+rVV10 by our DFT code.", "cubic_cell_side_angstrom": 11.425, "positions_angstrom": {"B": [[1.85, 10.39, 6.12], [7.0, 2.19, 7.88], [5.05, 0.68, 8.11], [0.07, 8.87, 3.21], [1.03, 4.04, 2.09], [4.12, 5.91, 7.47], [10.29, 5.22, 9.43]], "K": [[2.07, 6.96, 5.44], [0.67, 1.81, 4.78], [5.99, 8.48, 0.7], [10.38, 0.17, 8.29], [4.44, 9.02, 7.77], [0.95, 8.06, 8.83], [5.05, 2.74, 5.16]], "O": [[7.21, 0.53, 4.41], [3.22, 11.01, 2.47], [2.13, 1.15, 9.1], [2.89, 8.84, 1.04], [7.76, 7.08, 6.62], [2.96, 3.9, 9.02], [4.75, 11.32, 4.63], [9.82, 0.02, 0.24], [7.26, 0.89, 0.56], [0.65, 1.15, 11.22], [5.33, 3.32, 10.43], [7.29, 5.87, 0.48], [8.8, 9.39, 4.15], [3.55, 4.94, 0.01], [6.27, 9.45, 3.82], [11.19, 5.99, 10.16], [10.35, 5.44, 8.06], [5.52, 7.11, 2.87], [11.35, 9.52, 4.4], [3.22, 6.7, 7.98], [1.24, 8.17, 3.02], [2.05, 9.22, 6.61], [8.16, 10.05, 1.63], [10.16, 4.68, 5.57], [0.93, 7.16, 0.6], [5.02, 4.49, 2.08], [2.41, 3.9, 2.32], [1.32, 0.08, 6.87], [1.11, 4.56, 6.96], [3.72, 4.76, 6.68], [2.55, 2.43, 6.85], [5.26, 0.23, 9.34], [8.73, 2.69, 4.43], [5.36, 7.48, 5.47], [2.94, 11.24, 11.3], [3.92, 0.26, 7.39], [9.98, 6.08, 1.11], [0.16, 3.71, 3.05], [7.53, 3.28, 7.29], [8.26, 5.02, 2.8], [5.8, 1.66, 7.44], [2.2, 10.88, 4.84], [9.49, 4.35, 10.04], [10.56, 2.84, 7.51], [9.05, 0.94, 2.53], [0.83, 10.55, 1.32], [0.15, 10.16, 10.15], [9.74, 9.65, 6.59], [8.18, 7.57, 2.21], [6.58, 10.2, 6.34], [2.99, 2.42, 11.19], [6.61, 5.13, 5.21], [3.79, 8.9, 3.99], [10.47, 8.78, 2.3], [5.51, 6.05, 7.56], [0.68, 4.57, 0.85], [9.84, 0.28, 4.91], [7.7, 1.66, 8.94], [2.98, 6.4, 2.12]], "Si": [[9.97, 10.07, 5.08], [3.5, 10.5, 3.99], [2.48, 0.96, 7.57], [8.88, 8.96, 2.57], [6.38, 6.4, 6.23], [8.68, 1.14, 4.08], [2.17, 1.13, 10.7], [2.54, 3.96, 7.45], [2.02, 7.62, 1.68], [8.53, 0.18, 1.19], [3.72, 3.64, 10.44], [8.44, 6.08, 1.58], [5.27, 8.17, 4.0], [6.27, 10.72, 4.87], [3.51, 4.91, 1.66], [11.37, 5.9, 0.33], [11.38, 11.07, 11.39], [2.44, 10.42, 1.18], [10.88, 4.33, 6.99]], "Zn": [[6.12, 4.48, 0.28], [7.97, 8.91, 6.56], [8.25, 4.11, 5.75], [9.84, 4.12, 3.57], [9.05, 3.07, 8.76], [6.33, 5.42, 3.29], [6.41, 1.29, 10.4]]}}, "density": {"method": "The volume that VASP's r²SCAN+rVV10 gave after the learned potential's quench.", "known_error": "It was 4% from the measured density (root mean square) in 45 oxide glasses and dense films.", "g_per_cm3": 2.54}, "thermal_conductivity": {"method": "Calculated by the harmonic theory of Allen and Feldman, in r²SCAN+rVV10 without spin, by our plane-wave PAW DFT code. That relaxed the cell's atoms again at its volume, to 0.003 eV/Å, and found its force constants by perturbation theory, at 500 eV and Γ. They were interpolated to 4×4×4 wavevectors, with the long-ranged forces of the Born charges. A mode's diffusivity sums its couplings to the others by the heat flux, and we gave that sum's delta function a Gaussian's standard deviation of 1.4 meV, which is four spacings of the lower half of the modes. The modes have Bose–Einstein statistics, and the structure is frozen at every temperature. Anharmonicity, the long free paths of sound waves, any electrons' heat and a film's interfaces are left out.", "known_error": "It usually reads low, and it failed its check on films. For about 55 bulk oxide glasses at room temperature, it gave a median 0.8 of the measured value, and 0.65 to 1.1 for eight in ten. About a quarter of those were measured as diffusivities, which we multiplied by our own heat capacities. For 19 oxide and nitride films the median was 0.8 too, but that range was 0.5 to 1.6, and it predicted the changes between one laboratory's films no better than assuming none. In–Zn and In–Ga–Zn oxides read 0.45 to 0.75, and no oxide of Hf or Zr could be checked. Other temperatures are nearly unchecked, and the cold values can be much lower still, as Si₃N₄'s was at 100 K.", "at_300_k_w_per_m_k": 0.524, "along_x_y_and_z_at_300_k_w_per_m_k": [0.605, 0.511, 0.456], "by_temperature_w_per_m_k": {"100 K": 0.315, "150 K": 0.398, "200 K": 0.453, "250 K": 0.493, "300 K": 0.524, "400 K": 0.568, "500 K": 0.596, "600 K": 0.614}}, "dielectric_response": {"method": "Perturbation theory in r²SCAN+rVV10 by our DFT code, on a shifted 2×2×2 mesh, with the ions' part from the harmonic modes at Γ. One soft mode can dominate that part in a cell.", "known_error": "These weren't themselves checked against measurements. In 356 oxide cells both constants were a median 2% above those of a method in VASP, whose static constant erred by about 25% against measured oxides. That one was 1.6 to 1.8 times too high for five of nine films with much La or Zr, and only 0.4 to 0.6 of the four highest measured constants, those of Nb₂O₅, SrTa₂O₆, LaLuO₃ and a bismuth borate.", "electronic_dielectric_constant": 2.28, "static_dielectric_constant": 5.57, "mean_born_charges_e": {"B": 2.02, "K": 1.19, "O": -1.6, "Si": 3.1, "Zn": 1.9}}, "run_times": ["r²SCAN+rVV10 relaxation, perturbation theory with a field and Allen–Feldman sums in our DFT code (99 atoms): 546 s on 16 vCPUs (AMD EPYC)."]}